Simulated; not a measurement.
{"formula": "MnSnTeO6", "space_group": "P-31c", "property": "lattice thermal conductivity", "of": {"temperature_K": 600}, "method": {"name": "the phonons' Boltzmann equation with three-phonon, four-phonon and isotope scattering but none by spins, and wave-like tunnelling between branches, on forces from r²SCAN+U", "program": "The DFT code, phono3py 4.13 and FourPhonon 1.3, with our own scripts for the force constants", "known_error": "In our test of r²SCAN near 300 K on 44 crystals that are bonded in three dimensions, it lay typically 13% above single crystals' measured values and 50% above polycrystals', and one in ten was off by a factor of 2. None of those was a metal or a magnet, or held hydrogen."}, "notes": ["The crystal is taken as perfectly ordered, and any mixing of its elements on one kind of site, as in a solid solution, would usually lower the conductivity, and greatly if their masses differ widely.", "The conductivity is a mean over directions, for the perfect lattice as it is at 0 K, whether or not that survives to this temperature.", "The force constants were fitted to the forces in 78 randomly displaced supercells, with Born charges found by perturbation theory with PBEsol+U, on the crystal as relaxed in that, with a U of 3.9 eV on Mn.", "The forces are those of the antiferromagnetic state that was calculated, at 0 K. Heat that the spins carry is left out, and so is their scattering of phonons. That scattering would lower the lattice's part, above all where the spins are disordered. In our test at 300 K, MnF₂, MnO and MnTe, and NiO and Fe₂O₃ with a U, came out at 0.7 to 1.4 times their measured conductivities, but Cr₂O₃ at 3.4 times.", "The strongest bonds set the cubic forces' share, which says little of a loosely held atom.", "The carriers' medians are weighted by the heat that each mode carries, and that of the free path needn't be the product of the other two. These medians follow whichever modes still carry the heat, so more scattering can raise them.", "Branches are counted from the lowest at each wavevector.", "The phonons' mesh has 405 wavevectors, and a listed mode's share of the heat is that of all its equivalent wavevectors together. The modes nearest Γ also stand for the longer waves that the mesh misses, so their shares, and those of the lowest frequencies, depend on the mesh.", "Tunnelling between branches is in the conductivity, and is left out of the shares of the heat and of the medians.", "The heat capacity and the diffusivity too are the vibrations' alone.", "Wavevectors q are in the reciprocal axes of the conventional cell.", "The values leave out spin–orbit coupling.", "The remaining notes are on the crystal's structure and ground state.", "In our tests on oxides of divalent Mn or Ni, the gap in r²SCAN with a U was mostly too narrow, by up to 1.8 eV.", "r²SCAN+U can choose the wrong magnetic order, or give one to a crystal that really has none."], "caution": "The crystal's structure or ground state is in some doubt; see the notes after the results.", "values": {"conductivity_W_per_m_K": 3.8, "conductivity_by_axis_W_per_m_K": {"a": 4.4, "b": 4.4, "c": 2.5}, "isotopically_pure_conductivity_W_per_m_K": 3.8, "conductivity_in_100_nm_grains_W_per_m_K": 3.0, "conductivity_by_axis_within_one_100_nm_grain_W_per_m_K": {"a": 3.5, "b": 3.5, "c": 2.0}, "frequency_below_which_heat_is_carried_in_100_nm_grains_cm-1": {"50%": 84, "90%": 263}, "percent_of_heat_by_the_lowest_three_branches_in_100_nm_grains": 49, "lattice_thermal_diffusivity_mm2_per_s": 1.2, "isochoric_heat_capacity_MJ_per_m3_K": 3.11, "heat_carriers": {"median_free_path_nm": 19, "median_speed_km_per_s": 2.9, "median_lifetime_ps": 5.4, "percent_of_heat_capacity_that_carries_half_the_heat": 0.75}, "frequency_below_which_heat_is_carried_cm-1": {"50%": 70, "90%": 225}, "percent_of_heat_by_frequency_cm-1": {"0 to 50": 20, "50 to 100": 48, "100 to 150": 16, "150 to 200": 5, "200 to 250": 3, "250 to 300": 2, "300 to 350": 1, "over 350": 4}, "percent_of_heat_by_branch": {"1": 14, "2": 21, "3": 22, "4": 6, "5": 13, "6": 3, "7 to 54": 20}, "modes_that_carry_the_most_heat": [{"branch": 3, "at": "q = (1/9, 0, 0)", "equivalent_wavevectors": 6, "frequency_cm-1": 55, "speed_km_per_s": 6.7, "lifetime_ps": 16, "percent_of_heat": 10.7}, {"branch": 3, "at": "q = (1/9, 0, 1/5)", "equivalent_wavevectors": 12, "frequency_cm-1": 62, "speed_km_per_s": 5.9, "lifetime_ps": 6.0, "percent_of_heat": 5.2}, {"branch": 2, "at": "q = (1/9, 0, 0)", "equivalent_wavevectors": 6, "frequency_cm-1": 28, "speed_km_per_s": 3.4, "lifetime_ps": 26, "percent_of_heat": 4.4}, {"branch": 1, "at": "q = (1/9, 0, 1/5)", "equivalent_wavevectors": 12, "frequency_cm-1": 33, "speed_km_per_s": 3.0, "lifetime_ps": 18, "percent_of_heat": 4.1}, {"branch": 2, "at": "q = (1/9, 0, 2/5)", "equivalent_wavevectors": 12, "frequency_cm-1": 50, "speed_km_per_s": 2.8, "lifetime_ps": 19, "percent_of_heat": 3.1}, {"branch": 3, "at": "q = (0, 0, 1/5)", "equivalent_wavevectors": 2, "frequency_cm-1": 34, "speed_km_per_s": 4.6, "lifetime_ps": 28, "percent_of_heat": 2.8}, {"branch": 5, "at": "q = (2/9, 0, 1/5)", "equivalent_wavevectors": 12, "frequency_cm-1": 110, "speed_km_per_s": 5.6, "lifetime_ps": 4.2, "percent_of_heat": 2.5}, {"branch": 2, "at": "q = (1/9, 0, 1/5)", "equivalent_wavevectors": 12, "frequency_cm-1": 34, "speed_km_per_s": 3.1, "lifetime_ps": 8.5, "percent_of_heat": 2.0}], "heat_capacity_weighted_anharmonic_linewidth_percent_of_frequency": 2.9, "cubic_forces_at_classical_thermal_displacements_percent_of_harmonic": 18, "four_phonon_percent_of_heat_carrying_phonons_scattering": 10, "tunnelling_percent_of_conductivity": 9}, "structure": {"cell": {"a": 5.244, "c": 9.256}, "sites": [["Mn", "2b", 0, 0, 0], ["Sn", "2c", "1/3", "2/3", 0.25], ["Te", "2d", "2/3", "1/3", 0.25], ["O", "12i", 0.019, 0.3661, 0.6344]], "relaxed_in": "r²SCAN+U (U = 1.7 eV on Mn)", "starting_structure": "a calculated one from the Alexandria database"}, "ground_state": {"method": "r²SCAN+U", "program": "dft", "energy_above_hull_meV_per_atom": 49, "magnetic_order": "antiferromagnetic"}, "notes_on_the_results": {"notes": ["The conductivity would be 11% higher without four-phonon scattering, and 1% higher in the relaxation-time approximation.", "Our own correction for the longest sound waves, which phono3py's mesh samples poorly, gives 13% of the conductivity.", "The grains' walls are taken to scatter every phonon. The conductivity in grains includes 0.35 W/(m K) of tunnelling, which was calculated again with the walls' scattering added to the modes' widths. The values by axis within one grain include tunnelling.", "Tunnelling isn't calculated again for the mean values without four-phonon scattering and with one isotope of each element, but is held at 0.35 W/(m K).", "By the fitted force constants, the lowest optical mode at Γ is 70 cm⁻¹, moving the atoms mostly perpendicular to c, with 37% of its kinetic energy on Sn, 37% on Te and 26% on O; and the lowest mode of the waves that double the cell, at A, is 46 cm⁻¹, moving the atoms mostly perpendicular to c, with 33% of its kinetic energy on Te, 32% on Sn and 24% on O. A mode can be low because its atoms are heavy, so these shares needn't show which atom is held most loosely.", "A separate calculation of its harmonic spectrum, by frozen waves, found no imaginary mode at its own wavevectors.", "The remaining notes are on the crystal's structure and ground state.", "The crystal lies 49 meV per atom above another structure of this formula, one from OQMD in space group P321.", "In rougher runs, whose k-points may differ, another magnetic order lies only 2.6 meV per Mn above the one that is given, and has a gap in r²SCAN+U that is about 0.3 eV narrower."]}, "run_times": {"this_property": ["Drawing of randomly displaced supercells: 2 s on 4 vCPUs (AMD EPYC).", "r²SCAN+U single point, 82 runs (spin-polarised): from 12 s (54 atoms, 16 k-points) to 1.9 min (90 atoms, 2×2×2 k-mesh) on 16 vCPUs, summing to 51 min.", "PBEsol+U single point (18 atoms, 48 k-points, spin-polarised): 19 s on 4 vCPUs (Intel Xeon).", "PBEsol+U single point (18 atoms, 196 k-points, spin-polarised): 26 s on 16 vCPUs (Intel Xeon).", "PBEsol+U relaxation (18 atoms, 48 k-points, spin-polarised, 6 steps): 14 s on 16 vCPUs (Intel Xeon).", "PBEsol+U single point with band energies, 2 runs (18 atoms, 196 k-points, spin-polarised): 7 s (bands at 35 k-points) and 16 s (bands at 73 k-points) on 16 vCPUs (AMD EPYC).", "PBEsol+U DFPT permittivity and Born charges with their ground state (18 atoms, 75 k-points, further k-points of its own for the field's response, spin-polarised): 98 s on 16 vCPUs (Intel Xeon).", "phono3py and FourPhonon, phonon Boltzmann transport with three-phonon scattering and randomly sampled four-phonon processes, after a fit of force constants to given forces (18 atoms, 405 three-phonon q-points): 5.5 min on 16 vCPUs (AMD EPYC).", "Together these used 16 vCPU-hours."]}}